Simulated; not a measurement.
{"formula": "Na4AgAt5", "space_group": "R-3m", "property": "effective masses", "method": {"name": "r²SCAN+rVV10 without spin–orbit coupling or phonons, as the bare bands' conductivity masses, averaged over each edge's carriers at 300 K", "program": "The DFT code and BoltzTraP2 26.3.1", "known_error": "Without spin–orbit coupling, masses in compounds of Tl, Pb, Bi, Po or At can be far off, and in our tests on two lead chalcogenides were about four times the measured ones or more."}, "notes": ["A carrier's mass is the harmonic mean over directions.", "The distance to the next band is the least at one k-point, among the states within 0.1 eV of the edge.", "Spin–orbit coupling on its heavy atoms can change the masses markedly.", "Spin–orbit coupling splits a degenerate valence top, and can make the holes' density-of-states mass lighter.", "Values are capped at 50 mₑ. A heavier mass is only rough, and the interpolation's noise can make it far too light.", "Coordinates of k are in the reciprocal axes of the conventional cell.", "The remaining notes are on the crystal's structure and ground state.", "Nearly all the compounds of At from which the hull is built are copies of like elements' compounds, so a missing competing phase is likelier than usual.", "Spin–orbit coupling, left out unless a result names it, is strong in At. In our r²SCAN tests it raised four astatides' formation energies by 0.2 eV per At atom, lowered KAtF₄'s by as much, and narrowed the astatides' gaps by up to 0.9 eV.", "The gap in r²SCAN+rVV10 is typically 20 to 30% too narrow, by our tests.", "With spin–orbit coupling a gap in r²SCAN+rVV10 is usually too narrow, so it needn't be nearer the real one than the gap without."], "structure": {"cell": {"a": 4.601, "c": 56.437}, "sites": [["Na", "6c", 0, 0, 0.2007], ["Na", "6c", 0, 0, 0.3979], ["Ag", "3a", 0, 0, 0], ["At", "3b", 0, 0, 0.5], ["At", "6c", 0, 0, 0.0985], ["At", "6c", 0, 0, 0.3033]], "relaxed_in": "r²SCAN+rVV10", "starting_structure": "a guess, made by putting other elements into another crystal's structure, with its cell estimated from like compounds, by learned potentials and a fit to DFT's volumes"}, "values": {"electron_mass_mₑ": 0.21, "electron_masses_by_direction_mₑ": {"in the ab plane": 0.19, "along c": 0.26}, "electron_density_of_states_mass_mₑ": 0.2, "effective_density_of_conduction_states_at_300_K_per_cm3": 2.3e+18, "conduction_bottom_at": "Γ", "distance_to_the_next_conduction_band_eV": 1.03, "hole_mass_mₑ": 1.9, "hole_masses_by_direction_mₑ": {"in the ab plane": 1.3, "along c": "over 50"}, "hole_density_of_states_mass_mₑ": 3.9, "effective_density_of_valence_states_at_300_K_per_cm3": 1.9e+20, "valence_top_at": "zone-boundary point k = (0, 0, 1.5)", "distance_to_the_next_valence_band_eV": 0.0}, "ground_state": {"method": "r²SCAN+rVV10", "program": "dft", "energy_above_hull_meV_per_atom": 17, "magnetic_order": "none"}, "notes_on_the_results": {"notes": ["The valence band comes within 0.02 eV of its top at Γ too.", "Holes, whose edge lies at the zone-boundary point k = (0, 0, 1.5): 1.27 mₑ in the ab plane and 2700 along c, with a harmonic mean of 1.91. Their band comes within 0.02 eV of that edge at Γ, where the gap counts as direct. Their density-of-states mass, with all bands and valleys, is 3.91 mₑ. Two bands meet at the edge, to within 5 meV."]}, "run_times": {"this_property": ["r²SCAN+rVV10 single point with band energies, 2 runs (10 atoms, 25 k-points): 27 s (bands at 1 k-point) and 40 s (bands at 24 k-points) on 4 vCPUs (Intel Xeon).", "r²SCAN+rVV10 single point with band energies, 5 runs (10 atoms, 25 k-points): from 22 s (bands at 84 k-points) to 63 s (bands at 320 k-points) on 16 vCPUs (Intel Xeon), summing to 3.4 min.", "BoltzTraP2, band interpolation and Boltzmann transport (10 atoms, 3 bands, 442 irreducible k-points): 19 s on 4 vCPUs (AMD EPYC).", "Together these used 61 vCPU-minutes."]}}